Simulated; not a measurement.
{"formula": "KLi2PS4", "space_group": "I-42m", "property": "orbital make-up of the electronic states", "method": {"name": "r²SCAN, with Löwdin's projections of the states", "program": "our DFT code", "known_error": "In our tests on 61 crystals, our DFT code and VASP agreed within 0.05 eV on a centre and 1 point on a share nine times in ten, but another choice of orbitals often changes a share by 10 to 60% of itself, and typically moves a centre by 0.1 eV, or by 0.3 for an early metal's d and 0.7 for a metal's p."}, "notes": ["Our DFT code projects the states on free atoms' orbitals, made orthogonal by Löwdin's method, and our own script averages over energy, so counts and shares are approximate.", "A shell's centre is the mean energy of the middle 80% of its filled states, over all its element's atoms, and its marks are the means around their 10% and 90% points. Its count includes its share of the bonds, so a formally empty shell has one too.", "Energies are from the valence-band top, and states are counted down to −17 eV. A shell may have gaps between its marks, so its centre is a mean and needn't be a level. Weight in a distant band can pull a mark far out, and the centre too.", "The shares of the highest filled and the lowest empty state are means over any states that are degenerate with them. Those within 0.3 eV can differ, since a flatter band nearby can outweigh that state.", "The remaining notes are on the crystal's structure and ground state.", "The gap in r²SCAN is typically 20 to 30% too narrow, by our tests."], "caution": "Some of these results are doubtful; see the notes after them.", "values": {"filled_shells": {"K 3p": {"electrons_per_atom": 6.0, "centre_eV": -12.43, "lower_mark_eV": -12.7, "upper_mark_eV": -12.0}, "P 3p": {"electrons_per_atom": 2.8, "centre_eV": null, "lower_mark_eV": null, "upper_mark_eV": -4.3}, "S 3p": {"electrons_per_atom": 4.9, "centre_eV": -1.87, "lower_mark_eV": -5.1, "upper_mark_eV": -0.3}}, "shares_within_0.3_eV_of_the_valence_band_top_percent": {"S 3p": 98, "the rest": 2}, "shares_within_0.3_eV_of_the_conduction_band_bottom_percent": {"S 3p": 50, "P 3p": 1, "the rest": 49}, "shares_of_the_highest_filled_state_percent": {"S 3p": 99, "the rest": 1}, "shares_of_the_lowest_empty_state_percent": {"S 3p": 50, "the rest": 50}}, "structure": {"cell": {"a": 6.496, "c": 8.127}, "sites": [["K", "2a", 0, 0, 0], ["Li", "4d", 0, 0.5, 0.25], ["P", "2b", 0, 0, 0.5], ["S", "8i", 0.1833, 0.1833, 0.3557]], "relaxed_in": "r²SCAN", "starting_structure": "a calculated one, made by putting other elements into a structure from the Materials Project or the Crystallography Open Database and relaxing it with the learned potential PET-OMat"}, "ground_state": {"method": "r²SCAN", "program": "our DFT code", "energy_above_hull_meV_per_atom": 0, "magnetic_order": "none"}, "notes_on_the_results": {"notes": ["Part of P 3p lies far down, among the s bands, which pull its lower mark down to −12.5 eV, and can pull its centre too, which comes out at −7.23 eV, so neither is given as a value.", "The highest energy at which K 3p holds most of the states is −12.37 eV, with no empty range between that and the next filled states.", "The rest of the states lies in shells that aren't named, such as most elements' outer s, or in no orbital, as between the atoms. At the conduction-band bottom it is so large that the named shells are a poor description. Most metals' empty p shells aren't projected on, so their neighbours' counts and shares take in part of that weight."]}, "run_times": {"this_property": ["Our DFT code, r²SCAN single point with density of states (8 atoms, 6×6×6 k-mesh, 12×12×12 k-mesh for the density of states): 20 s on 16 vCPUs (Intel Xeon)."]}}